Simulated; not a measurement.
{"formula": "SrCaB5O9Cl·H2O", "space_group": "P1", "property": "lattice thermal conductivity", "of": {"temperature_K": 300}, "method": {"name": "the phonons' Boltzmann equation with three-phonon, four-phonon and isotope scattering, and wave-like tunnelling between branches, on forces from r²SCAN", "program": "The DFT code, and phono3py 4.13, with our own scripts for the force constants, the four-phonon rates and the isotopes' scattering", "known_error": "In our test of r²SCAN near 300 K on 44 crystals that are bonded in three dimensions, it lay typically 13% above single crystals' measured values and 50% above polycrystals', and one in ten was off by a factor of 2. None of those was a metal or a magnet, or held hydrogen. Our first tests had four-phonon rates from the quartic constants alone. With this record's method, on r²SCAN's or r²SCAN+rVV10's forces from the DFT code, 68 crystals' conductivities near 300 K lay a median of 12% above their measured values, and missed them by a factor of 1.3 on average. Most of those have no molecular ion."}, "notes": ["Sr and Ca are ordered here on sites with like surroundings, over which a real sample may mix them at random. The conductivity is the ordered model's. Scattering by disorder is left out, so the disordered alloy's may be several times lower, above all where it mixes unlike masses.", "The conductivity is a mean over directions, for the perfect lattice as it is at 0 K, whether or not that survives to this temperature.", "The force constants were fitted to the forces in 296 randomly displaced supercells, with Born charges found by perturbation theory with r²SCAN.", "The strongest bonds set the cubic forces' share, which says little of a loosely held atom.", "The carriers' medians are weighted by the heat that each mode carries, and that of the free path needn't be the product of the other two. These medians follow whichever modes still carry the heat, so more scattering can raise them.", "Branches are counted from the lowest at each wavevector.", "The phonons' mesh has 343 wavevectors, and a listed mode's share of the heat is that of all its equivalent wavevectors together. The modes nearest Γ also stand for the longer waves that the mesh misses, so their shares, and those of the lowest frequencies, depend on the mesh. The four-phonon rates are sampled at random, so the lifetime and share of a mode that is scattered mostly that way can be far off.", "Tunnelling between branches is in the conductivity, and is left out of the shares of the heat and of the medians.", "Hydrogen's zero-point motion is large, and its effect on the force constants is left out. In our test, r²SCAN gave LiH 1.5 times its measured conductivity, and NaH 3 times a pressed pellet's.", "Wavevectors q are in the reciprocal axes of the conventional cell.", "The remaining notes are on the crystal's structure and ground state.", "The gap in r²SCAN is typically 20 to 30% too narrow, by our tests."], "caution": "The crystal's structure or ground state is in some doubt; see the notes after the results.", "structure": {"cell": {"a": 6.384, "b": 6.464, "c": 6.621, "alpha": 75.85, "beta": 60.99, "gamma": 60.75}, "sites": [["Sr", "1a", 0.0281, -0.0275, -0.0132], ["Ca", "1a", 0.8871, 0.4576, 0.4484], ["H", "1a", -0.1093, 0.5753, 0.9981], ["H", "1a", 0.1861, 0.4042, 0.9389], ["B", "1a", 0.3522, 0.9789, 0.3301], ["B", "1a", 0.3779, 0.5693, 0.439], ["B", "1a", 0.4911, 0.1296, 0.5397], ["B", "1a", 0.5918, 0.0258, 0.8785], ["B", "1a", 0.9554, 0.8992, 0.4814], ["O", "1a", 0.0365, 0.5427, 0.0333], ["O", "1a", 0.1063, 0.0323, 0.3193], ["O", "1a", 0.1312, 0.6404, 0.4551], ["O", "1a", 0.2855, 0.1394, 0.497], ["O", "1a", 0.3972, 0.109, 0.8036], ["O", "1a", 0.4733, 0.7298, 0.4053], ["O", "1a", 0.5402, 0.3427, 0.4697], ["O", "1a", 0.5494, 0.0113, 0.1018], ["O", "1a", 0.7475, 0.9305, 0.4293], ["O", "1a", 0.8524, 0.9661, 0.7203], ["Cl", "1a", 0.6253, 0.5113, 0.9138]], "relaxed_in": "r²SCAN", "starting_structure": "a calculated one from the Materials Project"}, "values": {"conductivity_W_per_m_K": 1.9, "conductivity_by_axis_W_per_m_K": {"a": 1.9, "b": 1.8, "c": 1.9}, "principal_conductivities_W_per_m_K": [1.7, 1.9, 2.1], "isotopically_pure_conductivity_W_per_m_K": 1.9, "conductivity_in_100_nm_grains_W_per_m_K": 1.8, "conductivity_by_axis_within_one_100_nm_grain_W_per_m_K": {"a": 1.8, "b": 1.7, "c": 1.8}, "frequency_below_which_heat_is_carried_in_100_nm_grains_cm-1": {"50%": 146, "90%": 507}, "percent_of_heat_by_the_lowest_three_branches_in_100_nm_grains": 29, "lattice_thermal_diffusivity_mm2_per_s": 0.87, "isochoric_heat_capacity_MJ_per_m3_K": 2.19, "heat_carriers": {"median_free_path_nm": null, "median_speed_km_per_s": 2.2, "median_lifetime_ps": null, "percent_of_heat_capacity_that_carries_half_the_heat": null}, "frequency_below_which_heat_is_carried_cm-1": {"50%": 128, "90%": 491}, "percent_of_heat_by_frequency_cm-1": {"0 to 100": 43, "100 to 200": 23, "200 to 300": 14, "300 to 400": 6, "400 to 500": 5, "500 to 600": 3, "600 to 700": 4, "over 700": 3}, "percent_of_heat_by_branch": {"1": 6, "2": 20, "3": 7, "4": 8, "5": 6, "6": 2, "7 to 60": 50}, "modes_that_carry_the_most_heat": [{"branch": 2, "at": "q = (0, 0, 1/7)", "equivalent_wavevectors": 2, "frequency_cm-1": 36, "speed_km_per_s": 4.2, "lifetime_ps": null, "percent_of_heat": null}, {"branch": 2, "at": "q = (1/7, 0, 1/7)", "equivalent_wavevectors": 2, "frequency_cm-1": 42, "speed_km_per_s": 4.0, "lifetime_ps": null, "percent_of_heat": null}, {"branch": 1, "at": "q = (0, 1/7, 0)", "equivalent_wavevectors": 2, "frequency_cm-1": 25, "speed_km_per_s": 2.8, "lifetime_ps": null, "percent_of_heat": null}, {"branch": 2, "at": "q = (1/7, 1/7, 1/7)", "equivalent_wavevectors": 2, "frequency_cm-1": 38, "speed_km_per_s": 3.8, "lifetime_ps": null, "percent_of_heat": null}, {"branch": 4, "at": "q = (0, 0, 1/7)", "equivalent_wavevectors": 2, "frequency_cm-1": 59, "speed_km_per_s": 5.7, "lifetime_ps": null, "percent_of_heat": null}, {"branch": 2, "at": "q = (0, 1/7, 0)", "equivalent_wavevectors": 2, "frequency_cm-1": 36, "speed_km_per_s": 3.8, "lifetime_ps": null, "percent_of_heat": null}, {"branch": 2, "at": "q = (1/7, 0, 0)", "equivalent_wavevectors": 2, "frequency_cm-1": 36, "speed_km_per_s": 3.3, "lifetime_ps": null, "percent_of_heat": null}, {"branch": 4, "at": "q = (1/7, 1/7, 1/7)", "equivalent_wavevectors": 2, "frequency_cm-1": 73, "speed_km_per_s": 4.6, "lifetime_ps": null, "percent_of_heat": null}], "heat_capacity_weighted_anharmonic_linewidth_percent_of_frequency": 2.9, "cubic_forces_at_classical_thermal_displacements_percent_of_harmonic": 12, "four_phonon_percent_of_heat_carrying_phonons_scattering": 19, "tunnelling_percent_of_conductivity": 23}, "ground_state": {"method": "r²SCAN", "program": "dft", "energy_above_hull_meV_per_atom": 0, "magnetic_order": "none"}, "notes_on_the_results": {"notes": ["The isotopes' scattering is by Tamura's formula, with each atom's density of modes from our own sum over 16,666 wavevectors, in place of phono3py's widths.", "The four-phonon rates are our own sum of the golden rule. Beside the quartic constants, their amplitude has the cubic ones in second order, which cancel much of the quartic term where stiff bonds swing.", "Resonances, which the three-phonon rates already count, are subtracted from the four-phonon ones, and a rate that then falls below zero is set to zero.", "The direction of the lowest principal value lies 34° from b.", "In a piezoelectric crystal single modes' lifetimes are sensitive to the dynamical quadrupoles, which are left out. So the listed modes have no lifetimes or shares of the heat, and only the speed is given for the carriers.", "The conductivity would be 22% higher without four-phonon scattering, and 1% lower in the relaxation-time approximation.", "Our own correction for the longest sound waves, which phono3py's mesh samples poorly, gives 7% of the conductivity.", "The grains' walls are taken to scatter every phonon. The conductivity in grains includes 0.44 W/(m K) of tunnelling, which was calculated again with the walls' scattering added to the modes' widths. The values by axis within one grain include tunnelling.", "Tunnelling isn't calculated again for the mean values without four-phonon scattering and with one isotope of each element, but is held at 0.43 W/(m K).", "By the fitted force constants, the lowest optical mode at Γ is 47 cm⁻¹, with 63% of its kinetic energy on Sr, 17% on Cl and 15% on O; and the lowest mode of the waves that double the cell, at q = (0, 0, 1/2), is 44 cm⁻¹, with 81% of its kinetic energy on Sr and 12% on Cl. A mode can be low because its atoms are heavy, so these shares needn't show which atom is held most loosely.", "A separate calculation of its harmonic spectrum, by frozen waves, found no imaginary mode at its own wavevectors.", "The remaining notes are on the crystal's structure and ground state.", "The crystal's relaxation moved far from the starting structure."]}, "run_times": {"this_property": ["Drawing of randomly displaced supercells: 6 s on 4 vCPUs (AMD EPYC).", "r²SCAN single point, 258 runs: from 5 s (80 atoms, 4 k-points) to 27 s (100 atoms, 2×2×2 k-mesh) on 16 vCPUs, summing to 40 min.", "r²SCAN single point, 42 runs: from 15 s to 24 s (both of those: 60 atoms, 4 k-points) on 4 vCPUs (Intel Xeon), summing to 13 min.", "r²SCAN DFPT permittivity and Born charges with their ground state (20 atoms, 4×4×4 k-mesh, further k-points of its own for the field's response): 19 s on 16 vCPUs (AMD EPYC).", "phono3py and our own script, phonon Boltzmann transport with three-phonon scattering and randomly sampled four-phonon processes, after a fit of force constants to given forces (20 atoms, 343 three-phonon q-points): 54 min on 32 vCPUs (AMD EPYC).", "Together these used 40 vCPU-hours."]}}